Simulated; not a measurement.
{"formula": "SiSeS", "space_group": "Ima2", "property": "lattice thermal conductivity", "of": {"temperature_K": 300}, "method": {"name": "the phonons' Boltzmann equation with three-phonon, four-phonon and isotope scattering, and wave-like tunnelling between branches, on forces from r²SCAN+rVV10", "program": "The DFT code, phono3py 4.13 and FourPhonon 1.3, with our own scripts for the force constants", "known_error": "In our test of r²SCAN+rVV10 near 300 K on 14 crystals of layers or chains, and none of molecules, it was typically a factor of 1.4 from the measured value, and mostly too high."}, "notes": ["Se and S are ordered here on sites with like surroundings, over which a real sample may mix them at random. The conductivity is the ordered model's. Scattering by disorder is left out, so the disordered alloy's may be several times lower, above all where it mixes unlike masses.", "The conductivity is a mean over directions, for the perfect lattice as it is at 0 K, whether or not that survives to this temperature.", "The force constants were fitted to the forces in 244 randomly displaced supercells, with Born charges found by perturbation theory with r²SCAN.", "Across weak bonds the value is the least sure: in three layered crystals, other random supercells moved it by 11 to 24%, and the ratio of the best direction to the worst by up to 37%.", "The strongest bonds set the cubic forces' share, which says little of a loosely held atom.", "The carriers' medians are weighted by the heat that each mode carries, and that of the free path needn't be the product of the other two. These medians follow whichever modes still carry the heat, so more scattering can raise them.", "The carriers' speed along a direction is only its part that way, and the figures that name no direction are of the mean.", "Branches are counted from the lowest at each wavevector.", "The phonons' mesh has 2,366 wavevectors, and a listed mode's share of the heat is that of all its equivalent wavevectors together. The modes nearest Γ also stand for the longer waves that the mesh misses, so their shares, and those of the lowest frequencies, depend on the mesh. The four-phonon rates are sampled at random, so the lifetime and share of a mode that is scattered mostly that way can be far off.", "Tunnelling between branches is in the conductivity, and is left out of the shares of the heat and of the medians.", "The grains' walls are taken to scatter every phonon. The values by axis within one grain include tunnelling.", "Wavevectors q are in the reciprocal axes of the conventional cell.", "The remaining notes are on the crystal's structure and ground state.", "The gap in r²SCAN+rVV10 is typically 20 to 30% too narrow, by our tests."], "structure": {"cell": {"a": 5.672, "b": 5.731, "c": 9.7}, "sites": [["Si", "4a", 0, 0, 0], ["Se", "4b", 0.25, 0.2289, 0.1238], ["S", "4b", 0.25, 0.6974, 0.383]], "relaxed_in": "r²SCAN+rVV10", "starting_structure": "a calculated one from the Open Quantum Materials Database"}, "values": {"conductivity_W_per_m_K": 4.6, "conductivity_by_axis_W_per_m_K": {"a": 13, "b": 0.59, "c": 0.69}, "isotopically_pure_conductivity_W_per_m_K": 4.7, "conductivity_in_100_nm_grains_W_per_m_K": 3.5, "conductivity_by_axis_within_one_100_nm_grain_W_per_m_K": {"a": 9.5, "b": 0.49, "c": 0.56}, "frequency_below_which_heat_is_carried_in_100_nm_grains_cm-1": {"50%": 80, "90%": 256}, "percent_of_heat_by_the_lowest_three_branches_in_100_nm_grains": 43, "lattice_thermal_diffusivity_mm2_per_s": 3.5, "isochoric_heat_capacity_MJ_per_m3_K": 1.34, "heat_carriers": {"median_free_path_nm": 17, "median_speed_km_per_s": 3.4, "median_lifetime_ps": 5.0, "percent_of_heat_capacity_that_carries_half_the_heat": 3.1}, "heat_carriers_along_the_best_direction": {"median_speed_km_per_s": 4.3, "median_lifetime_ps": 4.8, "percent_of_heat_capacity_that_carries_half_the_heat": 2.3}, "heat_carriers_along_the_worst_direction": {"median_speed_km_per_s": 1.2, "median_lifetime_ps": 7.3, "percent_of_heat_capacity_that_carries_half_the_heat": 0.72}, "frequency_below_which_heat_is_carried_cm-1": {"50%": 58, "90%": 236}, "percent_of_heat_by_frequency_cm-1": {"0 to 50": 40, "50 to 100": 24, "100 to 150": 8, "150 to 200": 7, "200 to 250": 13, "250 to 300": 4, "over 300": 5}, "percent_of_heat_by_branch": {"1": 6, "2": 15, "3": 31, "4": 10, "5": 1, "6": 3, "7 to 18": 33}, "modes_that_carry_the_most_heat": [{"branch": 3, "at": "q = (1/13, 1/13, 1/7)", "equivalent_wavevectors": 8, "frequency_cm-1": 29, "speed_km_per_s": 5.9, "lifetime_ps": 32, "percent_of_heat": 3.2}, {"branch": 3, "at": "q = (1/13, 1/13, 0)", "equivalent_wavevectors": 4, "frequency_cm-1": 28, "speed_km_per_s": 6.1, "lifetime_ps": 49, "percent_of_heat": 2.9}, {"branch": 3, "at": "q = (1/13, 0, 0)", "equivalent_wavevectors": 2, "frequency_cm-1": 28, "speed_km_per_s": 6.2, "lifetime_ps": 81, "percent_of_heat": 2.8}, {"branch": 3, "at": "q = (1/13, 0, 1/7)", "equivalent_wavevectors": 4, "frequency_cm-1": 29, "speed_km_per_s": 6.0, "lifetime_ps": 46, "percent_of_heat": 2.7}, {"branch": 3, "at": "q = (1/13, 2/13, 0)", "equivalent_wavevectors": 4, "frequency_cm-1": 29, "speed_km_per_s": 6.0, "lifetime_ps": 34, "percent_of_heat": 1.5}, {"branch": 3, "at": "q = (1/13, 2/13, 1/7)", "equivalent_wavevectors": 8, "frequency_cm-1": 30, "speed_km_per_s": 5.4, "lifetime_ps": 20, "percent_of_heat": 1.4}, {"branch": 3, "at": "q = (1/13, 1/13, 2/7)", "equivalent_wavevectors": 8, "frequency_cm-1": 32, "speed_km_per_s": 4.9, "lifetime_ps": 16, "percent_of_heat": 0.9}, {"branch": 3, "at": "q = (2/13, 1/13, 1/7)", "equivalent_wavevectors": 8, "frequency_cm-1": 56, "speed_km_per_s": 5.8, "lifetime_ps": 9.9, "percent_of_heat": 0.8}], "heat_capacity_weighted_anharmonic_linewidth_percent_of_frequency": 1.8, "cubic_forces_at_classical_thermal_displacements_percent_of_harmonic": 16, "four_phonon_percent_of_heat_carrying_phonons_scattering": 25, "tunnelling_percent_of_conductivity": 2}, "ground_state": {"method": "r²SCAN+rVV10", "program": "dft", "energy_above_hull_meV_per_atom": 15, "magnetic_order": "none"}, "notes_on_the_results": {"notes": ["The conductivity would be 41% higher without four-phonon scattering, and 4% lower in the relaxation-time approximation.", "Our own correction for the longest sound waves, which phono3py's mesh samples poorly, gives 5% of the conductivity.", "By the fitted force constants, the lowest optical mode at Γ is 59 cm⁻¹, with 68% of its kinetic energy on Se and 30% on S; and the lowest mode of the waves that double the cell, at q = (0, 1/2, 1/2), is 21 cm⁻¹, moving the atoms mostly along a, with 57% of its kinetic energy on Se, 23% on S and 20% on Si. Under 40 cm⁻¹ the fit can be off by tens of cm⁻¹, and can hide a weak instability. A mode can be low because its atoms are heavy, so these shares needn't show which atom is held most loosely.", "A separate calculation of its harmonic spectrum, by frozen waves, found no imaginary mode at its own wavevectors."]}, "run_times": {"this_property": ["Drawing of randomly displaced supercells: 1 s on 4 vCPUs (AMD EPYC).", "r²SCAN+rVV10 single point, 94 runs: from 6 s (30 atoms, 9 k-points) to 11 s (30 atoms, 12 k-points) on 16 vCPUs (AMD EPYC), summing to 13 min.", "r²SCAN+rVV10 single point, 154 runs: from 9 s (18 atoms, 12 k-points) to 22 s (24 atoms, 12 k-points) on 4 vCPUs (AMD EPYC), summing to 39 min.", "r²SCAN DFPT permittivity and Born charges with their ground state (6 atoms, 5×5×5 k-mesh, further k-points of its own for the field's response): 8 s on 16 vCPUs (AMD EPYC).", "phono3py and FourPhonon, phonon Boltzmann transport with three-phonon scattering and randomly sampled four-phonon processes, after a fit of force constants to given forces (6 atoms, 2,366 three-phonon q-points): 8.2 min on 16 vCPUs (AMD EPYC).", "Together these used 8.2 vCPU-hours."]}}